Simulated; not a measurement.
{"formula": "Ba2YAlSe5", "space_group": "P-1", "property": "point defect", "of": {"defect": "Si on Al's site"}, "method": {"name": "r²SCAN+rVV10 supercell at one k-point, searched from several starting structures in PBEsol, corrected for its size, and set against HSE06's band edges", "program": "VASP 6.6.1, with our DFT code for the band edges and the permittivity, and pydefect 0.10.1 for the correction"}, "notes": ["Charges from +1 to −3 were calculated, in a supercell of 54 atoms whose images lie 10.6 Å apart. There, at one mean-value k-point, away from Γ, VASP relaxed 19 defect structures with PBEsol, and then, with r²SCAN+rVV10, the best at each charge that the defect held. A relaxation stops, often at its first step in the second functional, once it is predicted to gain under 4 meV more in the first or 8 meV in the second, and that gain is counted. One that runs out of steps may have up to 50 meV left. The size correction (after Kumagai and Oba) uses a static permittivity of 11.5 to 12.5 by axis.", "The remaining notes are on the crystal's structure and ground state.", "The gap in r²SCAN+rVV10 is typically 20 to 30% too narrow, by our tests."], "caution": "Some of these results are doubtful; see the notes after them.", "values": {"host_band_gap_eV": 2.53, "stable_charges": null, "transition_levels": [{"charges": "+1/0", "above_valence_band_eV": null, "below_conduction_band_eV": null}, {"charges": "0/-1", "above_valence_band_eV": null, "below_conduction_band_eV": null}], "formation_energy_with_fermi_level_at_valence_band_top_eV": {"+1": -1.07, "0": null, "-1": 3.81, "-2": 6.91}, "formation_energy_with_fermi_level_in_mid_gap_eV": 0.19, "growth_for_these_energies": {"favours_the_defect": "most", "chemical_potentials_from_elements_at_0_K_eV": {"Si": 0.0, "Al": -1.23}, "in_equilibrium_with": ["elemental Si", "solid BaY₂Se₄ from the Materials Project", "solid Ba₂SiSe₄ from the Materials Project"]}, "unpaired_electrons": {"+1": 0, "0": 1, "-1": 0}}, "structure": {"cell": {"a": 7.293, "b": 8.683, "c": 9.424, "alpha": 103.57, "beta": 102.9, "gamma": 107.46}, "sites": [["Ba", "2i", 0.1308, 0.4759, 0.2893], ["Ba", "2i", 0.1627, 0.991, 0.2951], ["Y", "2i", 0.4977, 0.2295, 0.998], ["Al", "2i", 0.3044, 0.3717, 0.6899], ["Se", "2i", 0.008, 0.7582, 0.5057], ["Se", "2i", 0.2037, 0.9108, 0.9453], ["Se", "2i", 0.2117, 0.4076, 0.9252], ["Se", "2i", 0.4815, 0.6499, 0.6876], ["Se", "2i", 0.488, 0.1866, 0.6852]], "relaxed_in": "r²SCAN+rVV10", "starting_structure": "a guess, made by putting other elements into another crystal's structure, and relaxing or resizing it with learned potentials"}, "ground_state": {"method": "r²SCAN+rVV10", "program": "our DFT code", "energy_above_hull_meV_per_atom": 0, "magnetic_order": "none"}, "notes_on_the_results": {"notes": ["Aligned by the mean electrostatic potential, HSE06's valence-band top lies 0.30 eV below r²SCAN+rVV10's, and its conduction-band bottom 0.17 eV above r²SCAN+rVV10's, whose gap is 2.06 eV with the supercell's settings. Unless it is said below, a deep level stays put while those edges move, so its depth changes by that edge's shift.", "At a charge of +1, it has 4 Se at 2.24 to 2.32 Å, where Al had 4 Se at 2.34 to 2.44 Å. At a charge of −1, it has 3 Se at 2.33 to 2.40 Å, where Al had 4 Se at 2.34 to 2.44 Å (of which 1 Se is now 3.02 Å away), and lies 0.4 Å off the site. At a charge of 0 the defect has the localised electron. 27% of its orbital is on one Si, with 44% in all on two Se nearby. The Si's 4 bonds to Se, of 2.24 to 2.32 Å, lengthen by between 0.06 and 0.23 Å.", "These further numbers aren't settled. The distortion that traps the electron costs 1.08 eV, so that its light would peak at 1.32 eV.", "At a charge of 0 the electron is loosely trapped. In our tests such ones came out up to 1.1 eV deeper than in HSE06, so that charge's energy and levels aren't settled.", "These numbers aren't settled, and are only for information. The charges that came out stable are +1, 0 and −1. With the Fermi level at the valence-band top, the formation energy came out at 1.32 eV at a charge of 0. A localised carrier's energy is from an orbital of the distorted cell without it, and moves with its band edge from r²SCAN to HSE06. Counted from the valence-band top, the runs put the level (+1/0) at 2.40 eV and the level (0/−1) at 2.48 eV.", "With the Fermi level at the valence-band top, the formation energy is 9.93 eV at a charge of −3. By these runs that charge is never stable, and in a larger cell the defect may not keep it.", "With the Fermi level less than 1.07 eV above the valence-band top its energy is below zero, so it would form until it had pushed the Fermi level back.", "Only the nearest neighbours are listed, so longer bonds may be left out. HSE06 often makes so wide a gap too narrow, by a few tenths of an eV or, in the widest, by over 2 eV, so levels may lie further from one edge or both than is given, and one just inside the true gap may be missed. The edges' error also passes into the formation energies of charged states, and of those with a shallow or localised carrier."], "on_the_method": {"known_error": "Twenty donors' levels were 0.15 eV from measured ones on average, but the seven deeper than 0.1 eV were 0.4 off and the worst 1.4; formation energies were 0.5 eV off for Schottky and Frenkel pairs, nearly all in halides, and a like calculation of neutral oxygen vacancies was 0.8 eV off."}}, "run_times": {"this_property": ["Our DFT code, r²SCAN single point (18 atoms, 24 k-points): 19 s on 4 vCPUs (AMD EPYC).", "Our DFT code, r²SCAN single point (18 atoms, 80 k-points): 17 s on 16 vCPUs (AMD EPYC).", "Our DFT code, r²SCAN single point with band energies, 3 runs (18 atoms, 24 k-points): from 10 s (bands at 14 k-points) to 22 s (bands at 93 k-points) on 16 vCPUs (AMD EPYC), summing to 44 s.", "Our DFT code, HSE06 single point with band energies (18 atoms, 24 k-points, bands at 1 k-point): 3.9 min on 32 vCPUs (Intel Xeon).", "Our DFT code, r²SCAN single point with band energies (18 atoms, 36 k-points, bands at 4 k-points): 8 s on 16 vCPUs (AMD EPYC).", "Our DFT code, r²SCAN DFPT Γ-point phonons, permittivity and Born charges with their ground state (18 atoms, 36 k-points, further k-points of its own for the field's response): 94 s on 16 vCPUs (AMD EPYC).", "pydefect, finite-size charge corrections, 28 runs: 1 to 3 s each on 4 vCPUs, summing to 64 s.", "Its runs, timed or not, include those on the perfect crystal, and any on an element, but not those behind its hull of competing phases."]}}